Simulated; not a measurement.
{"formula": "WNiPt14", "space_group": "P4/mmm", "property": "relaxed structure and formation energy", "method": {"name": "r²SCAN", "program": "our DFT code", "known_error": "On magnetic metals in our tests, it missed measured formation enthalpies by 0.08 eV per atom and volumes by 2% on average. Its competing phases and elements may have used any of our builds. Put on one zero, their energies agreed within 0.13 meV per atom in nine of ten, but about one magnetic run in fifty ended in another state."}, "notes": ["A learned potential took the relaxation's first steps, and DFT finished it. No distortion of lower symmetry was looked for, except any that an order of spins or orbitals brings, so the crystal may be unstable against one.", "The values with spin–orbit coupling rest on a further run, with no atom moved and the spins started along c. All the others leave it out. In our tests on six compounds, our DFT code and VASP differed by 0.01 eV per atom on average in the coupling's effect on the formation energy.", "The hull is built from a list of measured and predicted phases of these elements, in the same method. Most of those were relaxed by a learned potential and then loosely by DFT, which in a few left the potential's cell as it was.", "In our tests the cohesive energies of 22 transition metals missed by 0.4 eV per atom on average, and a compound carries its elements' errors in proportion.", "The states at the Fermi level are averaged over about 0.1 eV.", "A label such as Pt1 counts that element's sites, in the structure's order.", "The formation energy is relative to bcc W, ferromagnetic fcc Ni and fcc Pt.", "Our list of phases has no other structure of this formula, so none was compared.", "r²SCAN can give a metal moments that are too large, or that the real one lacks, and can choose the wrong order."], "structure": {"cell": {"a": 5.537, "c": 7.855}, "sites": [["W", "1a", 0, 0, 0], ["Ni", "1c", 0.5, 0.5, 0], ["Pt", "1b", 0, 0, 0.5], ["Pt", "1d", 0.5, 0.5, 0.5], ["Pt", "2e", 0, 0.5, 0.5], ["Pt", "2f", 0, 0.5, 0], ["Pt", "8r", 0.2497, 0.2497, 0.2404]], "relaxed_in": "r²SCAN", "before_relaxation": {"source": "a calculated one from the Alexandria database", "space_group": "P4/mmm", "cell": {"a": 5.62, "c": 7.823}, "sites": [["W", "1a", 0, 0, 0], ["Ni", "1c", 0.5, 0.5, 0], ["Pt", "1b", 0, 0, 0.5], ["Pt", "1d", 0.5, 0.5, 0.5], ["Pt", "2e", 0, 0.5, 0.5], ["Pt", "2f", 0, 0.5, 0], ["Pt", "8r", 0.2497, 0.2497, 0.2411]]}}, "values": {"formation_energy_eV_per_atom": -0.122, "energy_above_hull_meV_per_atom": 21, "cohesive_energy_eV_per_atom": 5.88, "band_gap_eV": 0.0, "states_at_fermi_level_per_eV_per_atom": 1.09, "unenhanced_sommerfeld_coefficient_mJ_per_K2_per_mol_of_atoms": 2.56, "density_g_per_cm3": 20.5, "volume_Å3_per_atom": 15.05, "magnetic_order": "antiferromagnetic", "kind_of_order_is_decided_in_this_method": true, "net_moment_μB_per_formula_unit": 0.0, "formation_energy_with_spin_orbit_eV_per_atom": -0.109, "band_gap_with_spin_orbit_eV": 0.0, "states_at_fermi_level_with_spin_orbit_per_eV_per_atom": 1.02, "dimensions_of_bonding": 3, "is_polar": false, "nearest_neighbours_Å": {"Ni–Pt": 2.72, "Pt–Pt": 2.72, "W–Pt": 2.72}, "neighbours": {"W": "12 Pt (8 at 2.72 and 4 at 2.77 Å) [cuboctahedron]", "Ni": "12 Pt (8 at 2.72 and 4 at 2.77 Å) [cuboctahedron]", "Pt1, Pt2 and Pt3": "12 Pt at 2.77 to 2.83 Å [cuboctahedron]", "Pt4": "8 Pt at 2.72 Å, 2 W at 2.77 Å and 2 Ni at 2.77 Å [cuboctahedron]", "Pt5": "1 W at 2.72 Å, 10 Pt (2 at 2.72, 4 at 2.77 and 4 at 2.83 Å) and 1 Ni at 2.72 Å [cuboctahedron]"}, "shortest_distances_of_other_pairs_Å": {"W–Ni": 3.92}, "lowest_mixture_of_other_formulas": [{"formula": "WPt8", "space_group": "I4/mmm", "share_of_atoms": 0.562, "formation_energy_eV_per_atom": -0.208, "structure_is_from": "OQMD"}, {"formula": "NiPt5", "space_group": "Cmmm", "share_of_atoms": 0.375, "formation_energy_eV_per_atom": -0.07, "structure_is_from": "Alexandria"}, {"formula": "Pt", "share_of_atoms": 0.062}], "energy_above_that_mixture_meV_per_atom": 21}, "run_times": {"relaxation_and_ground_state": ["The learned potential PET-OMat, first guess at the structure, which DFT may not use (16 atoms): 10 s on 4 vCPUs (AMD EPYC).", "Our DFT code, r²SCAN single point, 3 runs (16 atoms): from 11 s (36 k-points, spin-polarised) to 22 s (192 k-points, spin-polarised, light settings) on 4 vCPUs (AMD EPYC), summing to 44 s.", "Our DFT code, r²SCAN single point, 4 runs (32 atoms, spin-polarised): from 17 s (100 k-points, light settings) to 85 s (432 k-points) on 16 vCPUs, summing to 3.3 min.", "Our DFT code, r²SCAN relaxation, 2 runs (16 atoms, spin-polarised): 63 s (150 k-points, 5 steps) and 6.8 min (864 k-points, 4 steps) on 16 vCPUs.", "Our DFT code, r²SCAN single point, 6 runs (spin-polarised): from 21 s (16 atoms, 245 k-points, light settings) to 3.2 min (16 atoms, 864 k-points) on 16 vCPUs (Intel Xeon), summing to 8.7 min.", "Our DFT code, r²SCAN single point (16 atoms, 200 k-points, spin-polarised, light settings): 39 s on 4 vCPUs (AMD EPYC).", "Our DFT code, r²SCAN relaxation (32 atoms, 432 k-points, spin-polarised, 4 steps): 2.4 min on 16 vCPUs (Intel Xeon).", "Our DFT code, r²SCAN single point with band energies (32 atoms, 432 k-points, bands at 69 k-points, spin-polarised): 3.9 min on 16 vCPUs (Intel Xeon).", "Our DFT code, r²SCAN single point with density of states (32 atoms, 36 k-points, 288-point k-mesh for the density of states, spin-polarised): 64 s on 16 vCPUs (Intel Xeon).", "Our DFT code, r²SCAN+SOC single point with density of states (32 atoms, 36 k-points, 288-point k-mesh for the density of states): 4.3 min on 16 vCPUs (Intel Xeon).", "Together these used 8.5 vCPU-hours."]}}